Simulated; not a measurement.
{"formula": "AgBiP2Se6", "space_group": "R-3", "property": "the gap and the moments in a hybrid functional", "method": {"name": "a hybrid functional, starting from the crystal as relaxed in r²SCAN+rVV10", "program": "dft", "settings": {"hybrid": "r2SCANh"}, "run_in": "r²SCANh", "as_run": ["The DFT code calculated the crystal as relaxed in r²SCAN+rVV10, with no atom moved, in r²SCANh, which has 10% exact exchange at every range, with the rest of exchange and correlation from r²SCAN."], "in_general": "Bands and any moments are made self-consistent in the hybrid from the ground state's magnetic order, with atoms held and without spin–orbit coupling. The less a crystal screens, the more exact exchange it needs. In our tests against 125 nonmagnetic solids' measured gaps, HSE06 was mostly nearer where PBE0 gave under 5 eV, which averaged 0.5 too wide. PBE0 was nearer above. Beyond 6.5 eV both fell short. The DFT code gives the levels and the moments, and our own scripts find the band edges among them.", "caveats": ["Spin–orbit coupling, which is left out, may narrow this gap. In our tests on 266 insulators with bismuth, pooled over methods from PBE and r²SCAN to hybrids and G₀W₀, it took 0.45 eV off the gap in the median, and up to 1.7."]}, "notes": ["The DFT code calculated the crystal as relaxed in r²SCAN+rVV10, with no atom moved, in r²SCANh, which has 10% exact exchange at every range, with the rest of exchange and correlation from r²SCAN."], "structure": {"cell": {"a": 6.665, "c": 40.044}, "sites": [["Ag", "6c", 0, 0, 0.0932], ["Bi", "6c", 0, 0, 0.4125], ["P", "6c", 0, 0, 0.2223], ["P", "6c", 0, 0, 0.2789], ["Se", "18f", 0.0009, 0.3746, 0.6274], ["Se", "18f", 0.0113, 0.6475, 0.8716]], "relaxed_in": "r²SCAN+rVV10", "starting_structure": "a measured one from the Crystallography Open Database"}, "values": {"band_gap_by_r²SCANh_in_eV": 2.14}, "notes_on_the_results": {"notes": ["Band gap (r²SCANh): 2.14 eV, indirect, from a point near k = (0.03, 0.13, 0) to Γ. At their nearest, the two edges' k-points lie 0.17 Å⁻¹ apart. The least direct gap is 2.16 eV, at Γ. Spin–orbit coupling, which is left out, may narrow this gap. In our tests on 266 insulators with bismuth, pooled over methods from PBE and r²SCAN to hybrids and G₀W₀, it took 0.45 eV off the gap in the median, and up to 1.7. r²SCAN+rVV10's own gap is 1.64 eV, and its least direct gap is 1.67 eV. Here k is in the reciprocal axes of the conventional cell."]}, "run_times": {"this_calculation": ["r²SCANh single point with band energies (20 atoms, 25 k-points, bands at 6 k-points): 62 s on 16 vCPUs (Intel Xeon)."]}}